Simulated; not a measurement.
{"formula": "CuMg2F6", "space_group": "P4_2/mnm", "property": "magnetic ground state among collinear orders", "method": {"name": "r²SCAN", "program": "dft", "known_error": "On insulators without a U in our tests, it told rightly whether a magnet has a net moment or is an antiferromagnet in 124 of 135, missed measured ordered moments by 0.4 μB on average, and gave an order to 9 of 22 that really have none. Its competing phases and elements may have used one too. Put on one zero, their energies agreed within 0.13 meV per atom in nine of ten, but about one magnetic run in fifty ended in another state."}, "notes": ["The moments are spins alone, and a site's is that within a sphere whose radius is about 0.4 of its atom's shortest bond.", "A label such as F1 counts that element's sites, in the structure's order."], "caution": "Some of these results are doubtful; see the notes after them.", "values": {"magnetic_order": "antiferromagnetic", "kind_of_order_is_decided_in_this_method": true, "net_moment_μB_per_formula_unit": 0.0, "site_moments_μB": {"Cu": [0.81, -0.81], "F1": [0.05, -0.05]}, "list_of_orders": [{"order": "the ground state's order (spins opposed in half of the Cu–Cu pairs at 4.58 Å and half at 5.70 Å)", "energy_meV_per_magnetic_atom": -2.0}, {"order": "parallel spins", "energy_meV_per_magnetic_atom": 0}, {"order": "spins opposed in none of the Cu–Cu pairs at 4.58 Å and half at 5.70 Å", "energy_meV_per_magnetic_atom": 0.0}, {"order": "spins opposed in all of the Cu–Cu pairs at 4.58 Å and half at 5.70 Å", "energy_meV_per_magnetic_atom": 0.1}]}, "structure": {"cell": {"a": 4.581, "c": 9.387}, "sites": [["Cu", "2a", 0, 0, 0], ["Mg", "4e", 0, 0, 0.3317], ["F", "4f", 0.2982, 0.2982, 0], ["F", "8j", 0.2996, 0.2996, 0.3282]], "relaxed_in": "r²SCAN", "starting_structure": "a calculated one from the Alexandria database"}, "ground_state": {"method": "r²SCAN", "program": "dft", "energy_above_hull_meV_per_atom": 25}, "notes_on_the_results": {"notes": ["By their coarse meshes of k-points, the list's energies can be several meV off.", "Learned potentials relaxed some other structures of this formula and put them higher, and DFT didn't calculate them, so one may still be lower.", "Spins are opposed in half of the Cu–Cu pairs at 4.58 Å and in half at 5.70 Å. The spins form (100) layers 2.3 Å apart, two up and two down.", "This is the lowest state found from six collinear starts. The list's distances and energies, per Cu, are from rougher runs with fewer k-points, on the structure relaxed from parallel spins. With the full k-points, and relaxed only where that promised a gain, this state lies 2.0 meV per Cu below parallel spins. Relaxing this order promised next to no gain, so its structure is the one to which the parallel start relaxed. The list leaves out further states, from +0.1 up.", "Without a U, the gap in r²SCAN of a compound with moments on an open d shell can be several times too narrow."]}}